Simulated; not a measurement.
{"formula": "La2Al3Ge4", "space_group": "Cmce", "property": "surface energy and work function", "of": {"face": "(1 0 1)", "termination": "La, with Ge at 0.15 Å beneath it as cut"}, "method": {"name": "r²SCAN on a slab", "program": "dft", "known_error": "In our r²SCAN tests, work functions were 0.2 eV too low on average and up to 0.7 (37 faces of 16 crystals), and five elements' mean surface energies within 21% of measurement; compounds' are untested."}, "notes": ["The surface stress is rough: in our test on one face of a metal, it went from 0.8 to 1.9 N/m with the mesh and the thickness.", "The cut breaks 13.0 La–Ge (3.12 to 3.30 Å), 10.4 La–Al (3.30 to 3.60 Å) and 7.8 Al–Ge (2.64 to 2.91 Å) bonds per nm², besides 2.6 Al–Al (3.09 Å) contacts, for the two new faces together.", "The slab is bare and stoichiometric. A learned potential (PET-OMat) chose its cut and starting positions, from which r²SCAN relaxed it. A reconstruction may have been missed, and no other thickness was tried."], "structure": {"cell": {"a": 6.177, "b": 15.17, "c": 8.002}, "sites": [["La", "8f", 0, 0.1136, 0.4169], ["Al", "4a", 0, 0, 0], ["Al", "8e", 0.25, 0.2843, 0.25], ["Ge", "8e", 0.25, 0.4505, 0.25], ["Ge", "8f", 0, 0.1878, 0.053]], "relaxed_in": "r²SCAN", "starting_structure": "a calculated one from the Materials Project", "slab": {"atoms": 90, "thickness_A": 12.2, "surface_cell": {"a": 10.11, "b": 15.17, "gamma": 90.0}}}, "values": {"surface_energy_J_per_m2": 0.81, "work_function_eV": 3.72, "tensile_surface_stress_averaged_over_directions_N_per_m": 0.9, "outer_atoms_move_out_from_slab_middle_A": {"La": -0.21}}, "ground_state": {"method": "r²SCAN", "program": "dft", "energy_above_hull_meV_per_atom": 41, "magnetic_order": "none"}, "run_times": {"this_property": ["The learned potential PET-OMat, first guess at the structure, which DFT may not use (18 atoms): 8 s on 4 vCPUs (AMD EPYC).", "The learned potential PET-OMat, screening and relaxations of candidate slabs, 3 runs (at most 112 atoms): from 70 s (1 face) to 5.0 min (14 faces) on 16 vCPUs, summing to 7.9 min.", "r²SCAN relaxation in a fixed cell, 5 runs (cell with vacuum): from 39 s (36 atoms, 30 k-points, 5 steps) to 2.5 min (90 atoms, 12 k-points, 6 steps) on 16 vCPUs (AMD EPYC), summing to 7.8 min.", "r²SCAN single point, 9 runs: from 24 s (18 atoms, 567 k-points) to 2.5 min (90 atoms, 24 k-points, cell with vacuum) on 16 vCPUs (AMD EPYC), summing to 11 min.", "Together these used 7.0 vCPU-hours.", "These runs were for 5 cuts of its faces together."]}}